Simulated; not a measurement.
{"formula": "Cs2GaTiBr6", "space_group": "Immm", "property": "effective masses", "method": {"name": "r²SCAN+U+rVV10 without spin–orbit coupling or phonons, as the bare bands' conductivity masses, averaged over each edge's carriers at 300 K", "program": "The DFT code and BoltzTraP2 26.3.1"}, "notes": ["A carrier's mass is the harmonic mean over directions.", "The distance to the next band is the least at one k-point, among the states within 0.1 eV of the edge.", "The masses are averaged over magnetic domains.", "The moments are held in their order, which a real crystal may have lost at 300 K. Another order, even of nearly the same energy, can halve or double a heavy mass.", "These masses can depend strongly on the U, and with the same U two codes differed by a quarter in one of our tests. Real carriers in such a crystal may hop as small polarons, which are left out.", "The remaining notes are on the crystal's structure and ground state.", "In our tests on five chlorides and bromides, the gap in r²SCAN with a U was up to 1.5 eV too narrow.", "r²SCAN+U+rVV10 can choose the wrong magnetic order, or give one to a crystal that really has none.", "A U can give moments to a compound with one d electron that really has none, as it does the metal SrVO₃, and VO₂, whose ions really pair.", "With a U, an order of the d orbitals can distort a crystal far more than it really does."], "caution": "Some of these results are doubtful; see the notes after them.", "values": {"electron_mass_mₑ": 5.0, "electron_masses_by_direction_mₑ": {"along a": 1.9, "along b": 22, "along c": 32}, "electron_density_of_states_mass_mₑ": 5.5, "effective_density_of_conduction_states_at_300_K_per_cm3": 3.2e+20, "distance_to_the_next_conduction_band_of_its_spin_eV": 0.07, "hole_mass_mₑ": 5.6, "hole_masses_by_direction_mₑ": {"along a": 4.9, "along c": 5.3, "along b": 7.2}, "hole_density_of_states_mass_mₑ": 5.8, "effective_density_of_valence_states_at_300_K_per_cm3": 3.5e+20, "distance_to_the_next_valence_band_of_its_spin_eV": 0.01}, "structure": {"cell": {"a": 7.78, "b": 7.827, "c": 11.083}, "sites": [["Cs", "4i", 0, 0, 0.2506], ["Ga", "2b", 0, 0.5, 0.5], ["Ti", "2d", 0.5, 0, 0.5], ["Br", "4j", 0.5, 0, 0.2642], ["Br", "8n", 0.2336, 0.2645, 0]], "relaxed_in": "r²SCAN+U+rVV10 (U = 1.4 eV on Ti)", "starting_structure": "a calculated one from the Alexandria database"}, "ground_state": {"method": "r²SCAN+U+rVV10", "program": "dft", "energy_above_hull_meV_per_atom": 54, "magnetic_order": "antiferromagnetic"}, "notes_on_the_results": {"notes": ["The magnetic cell is twice as large as the crystal's primitive cell. That folds the bands, so the next band can be the same one, brought from another wavevector.", "The remaining notes are on the crystal's structure and ground state.", "The crystal's structure is within 0.1 Å of space group Fm-3m.", "The crystal's relaxation began in space group Fm-3m with 10 atoms in the primitive cell, and didn't keep that symmetry.", "The spins lie 7.8 Å or more apart and hardly couple, so they would be paramagnetic at all but the lowest temperatures."], "on_the_method": {"known_error": "We have no test on magnets or on bands as narrow as its electrons' and holes', whose masses depend strongly on the functional and the U, and whose real carriers often hop as small polarons."}}, "run_times": {"this_property": ["r²SCAN+U+rVV10 single point with band energies, 5 runs (20 atoms, 64 k-points, spin-polarised): from 42 s (bands at 25 k-points) to 3.8 min (bands at 320 k-points) on 16 vCPUs (Intel Xeon), summing to 14 min.", "BoltzTraP2, band interpolation and Boltzmann transport (20 atoms, 10 bands, 447 irreducible k-points): 8 s on 4 vCPUs (AMD EPYC).", "Together these used 3.6 vCPU-hours."]}}